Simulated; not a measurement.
{"formula": "Ca2SnGe2", "space_group": "P4/mbm", "property": "Bader charges", "method": {"name": "r²SCAN, with Bader's analysis of the density", "program": "our DFT code", "known_error": "In our tests on over 100 crystals, our DFT code's and VASP's mean charges of an element differed by 0.01 e in the median, and by about 0.3 e at most, in perchlorates, where our DFT code's match a calculation with all the electrons."}, "notes": ["A Bader charge is not an oxidation state: in a salt it's usually smaller, and in an alloy it also counts how the atoms share the space.", "Our own script averages the atoms' charges, and gives any maximum of the density on a bond between two like atoms of a non-metal or metalloid to those atoms.", "Electrons between the atoms, as in an electride, count as an atom's unless the density has a maximum there.", "The values leave out spin–orbit coupling."], "values": {"mean_charges_e": {"Ca": 1.37, "Sn": -0.45, "Ge": -1.14}, "mean_basin_volumes_Å3": {"Ca": 14.6, "Sn": 33.8, "Ge": 29.7}}, "structure": {"cell": {"a": 7.415, "c": 4.457}, "sites": [["Ca", "4g", 0.1772, 0.6772, 0], ["Sn", "2b", 0, 0, 0.5], ["Ge", "4h", 0.381, 0.881, 0.5]], "relaxed_in": "r²SCAN", "starting_structure": "a calculated one from the Materials Project"}, "ground_state": {"method": "r²SCAN", "program": "our DFT code", "energy_above_hull_meV_per_atom": 19, "magnetic_order": "none"}, "run_times": {"this_property": ["Our DFT code, r²SCAN single point with Bader charges (10 atoms, 350 k-points): 14 s on 4 vCPUs (AMD EPYC)."]}}